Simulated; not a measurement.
{"formula": "V2RuIr", "space_group": "Cmcm", "property": "altermagnetism and spin splitting", "method": {"name": "r²SCAN", "program": "dft", "known_error": "Its classing of a given order agreed with a second analysis for all 137 antiferromagnets in our tests, so it is as sure as the calculated order and structure."}, "notes": ["The values leave out spin–orbit coupling.", "The remaining notes are on the crystal's structure and ground state.", "r²SCAN can give a metal moments that are too large, or that the real one lacks, and can choose the wrong order."], "structure": {"cell": {"a": 5.788, "b": 6.605, "c": 5.676}, "sites": [["V", "8e", 0.2144, 0, 0], ["Ru", "4c", 0, 0.2808, 0.25], ["Ir", "4c", 0, 0.7187, 0.25]], "relaxed_in": "r²SCAN", "starting_structure": "a calculated one from the Alexandria database"}, "values": {"is_altermagnet": false, "largest_spin_moment_within_a_sphere_μB": 0.73, "best_other_order_less_best_altermagnet_meV_per_magnetic_atom": -28}, "ground_state": {"method": "r²SCAN", "program": "dft", "energy_above_hull_meV_per_atom": 0, "magnetic_order": "antiferromagnetic"}, "notes_on_the_results": {"notes": ["In the calculated order, spins are parallel out to 3.31 Å, and opposed in all of the V–V pairs at 3.33 Å and in none at 3.77 Å. The real crystal's pattern can be another.", "It isn't an altermagnet, since a translation takes one spin's atoms to the other's, which makes the two spins' bands the same at every k-point. Of the orders that were searched, the best altermagnet lies 28 meV per V higher. That compares the best order of each sort on the structure and k-points of the search's rougher runs, and so leaves out what each gains by relaxing."]}}